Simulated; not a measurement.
{"material": "amorphous Si₆₅Al₂₂Y₁₃ oxynitride with 48% N", "family": "silicate glasses and oxynitrides", "design": {"base": "Si", "second": "Al", "second_percent": 22, "third": "Y", "third_percent": 13, "fourth": null, "fourth_percent": 0, "nitrogen": 48}, "nominal_atomic_percent": {"Al": 8.9, "N": 28.58, "O": 30.96, "Si": 26.3, "Y": 5.26}, "method": "One cell of this glass, which learned potentials quenched from the melt and DFT then relaxed. One cell's values scatter about the glass's. Springs kept the hot anions from pairing. So fast a quench leaves more disorder than a real glass has, and the composition may really crystallise or unmix. VASP then calculated the cells in r²SCAN+rVV10 at one k-point, without spin. A cell counts as relaxed if no force is over 0.15 eV/Å. A learned potential proposes how the ions follow a strain or a field, and directions in which it slides are pinned. That can leave one cell's modulus a fifth too high. The moduli are Voigt's averages, an upper bound. Neighbours are counted within 1.32 times the cation's usual distance to its three nearest anions, and their means are over the cations. The mean bond length averages each kind of bond's median. The formation energy is from the elements' crystals and molecules, whose runs had their own cutoff and k-meshes, with no correction. The electrons' responses are plain r²SCAN's. The spectrum is of independent electrons on a finer mesh, with the empty bands raised by HSE06's shift. Tauc's line is fitted where α is 30,000 to 200,000 per cm, and no gap is given where it ends well below the cells' lowest transitions. The index is at 633 nm, from ε∞ in a finite field, with that spectrum's dispersion.", "check_against_measurements": {"summary": "Against measurements on dense films and bulk glasses of oxides and oxynitrides, this method's mean error, and its root-mean-square error in a change, were: density 1% low and 5% (45 cases); Young's modulus 18% low and 21% (29 cases); index 1% high and 3% (34 cases); dielectric constant κ 3% low and 37% (76 cases); Tauc gap 13% low and 23% (31 cases, and 1 with no value). Over amorphous materials of all sorts, they were 1% high and 2% for 50 bond lengths, and 1% high and 13% for 53 coordination numbers. No formation energy or thermal conductivity was compared.", "properties": {"density": {"bar": "met", "least_change_taken_as_resolved": "12%"}, "Young's modulus": {"bar": "missed, with an error in a change of 21% (23% among films), against a bar of 11% and 64% for predicting no change", "least_change_taken_as_resolved": "26%"}, "refractive index": {"bar": "missed, with an error in a change of 4.1% among films, against a bar of 3.5% and 19% for predicting no change", "least_change_taken_as_resolved": "7%"}, "dielectric constant κ": {"bar": "missed, with an error in a change of 37% (45% among films), against a bar of 15% and 90% for predicting no change", "least_change_taken_as_resolved": "45%"}, "Tauc gap": {"bar": "missed, with an error in a change of 23%, against a bar of 9% and 39% for predicting no change", "least_change_taken_as_resolved": "26%"}, "mean bond length": {"bar": "missed, with an error in a change of 2.7% among films, against a bar of 2% and 22% for predicting no change", "least_change_taken_as_resolved": "4%"}, "mean coordination number": {"bar": "missed, with an error in a change of 13% (15% among films), against a bar of 10% and 69% for predicting no change", "least_change_taken_as_resolved": "17%"}}}, "atoms_in_the_cell": {"Al": 9, "N": 28, "O": 31, "Si": 26, "Y": 5}, "density_g_per_cm3": 3.292, "youngs_modulus_gpa": 168.873, "mean_coordination": 4.375, "mean_bond_length_angstrom": 1.848, "formation_energy_ev_per_atom": -2.19, "static_dielectric_constant": 8.546, "refractive_index": 1.862, "tauc_gap_ev": 4.93, "bulk_modulus_gpa": 123.369, "shear_modulus_gpa": 66.388, "electronic_dielectric_constant": 3.388, "hse06_gap_between_levels_at_gamma_ev": 4.41, "failures": [], "structure_from_the_learned_potential": {"cubic_cell_side_angstrom": 10.525, "positions_angstrom": {"Al": [[5.25, 5.817, 4.367], [7.386, 3.081, 7.47], [0.73, 4.763, 0.577], [4.473, 1.901, 8.301], [1.703, 5.112, 5.146], [3.168, 0.086, 3.783], [10.415, 4.033, 3.326], [2.912, 6.278, 7.514], [0.134, 1.104, 4.334]], "N": [[5.553, 9.658, 6.507], [8.107, 7.16, 1.865], [8.133, 10.248, 8.0], [4.371, 1.584, 4.208], [5.144, 4.883, 0.259], [2.518, 5.222, 0.759], [0.387, 4.171, 9.397], [9.577, 2.45, 3.946], [8.82, 7.764, 9.434], [1.906, 1.109, 4.761], [8.723, 2.408, 8.547], [8.367, 9.873, 2.095], [6.229, 1.792, 8.207], [1.791, 4.744, 7.151], [7.986, 3.727, 5.845], [3.457, 9.1, 4.768], [8.402, 6.356, 4.776], [3.347, 3.184, 9.162], [6.952, 2.192, 3.3], [2.589, 8.492, 10.322], [7.073, 6.804, 7.14], [5.805, 7.496, 4.699], [7.187, 1.147, 5.543], [2.915, 8.565, 7.484], [7.985, 9.01, 5.464], [9.505, 5.583, 7.4], [4.459, 6.234, 8.324], [0.486, 9.584, 8.704]], "O": [[5.759, 10.046, 3.79], [9.487, 8.157, 7.144], [4.038, 5.395, 3.144], [6.538, 5.25, 3.248], [10.484, 4.699, 5.084], [6.528, 4.456, 8.379], [5.269, 8.902, 9.107], [2.678, 10.161, 2.099], [7.618, 0.661, 10.476], [1.326, 6.779, 8.496], [1.392, 5.494, 3.324], [0.039, 1.651, 10.377], [7.79, 5.613, 10.187], [5.819, 8.528, 1.346], [0.929, 8.675, 5.849], [2.775, 7.502, 2.244], [10.067, 0.113, 5.707], [3.615, 2.791, 1.21], [10.282, 6.178, 0.6], [5.276, 5.072, 5.98], [3.3, 2.43, 6.775], [0.474, 8.786, 1.452], [0.983, 2.193, 7.907], [0.589, 3.415, 1.786], [2.642, 3.748, 4.672], [10.094, 8.686, 3.887], [2.617, 6.615, 5.693], [7.109, 3.26, 0.581], [9.022, 4.795, 2.631], [0.126, 0.466, 2.631], [3.648, 0.342, 8.197]], "Si": [[2.108, 8.724, 1.38], [9.757, 9.019, 5.468], [7.29, 8.663, 1.828], [2.274, 3.28, 7.866], [9.381, 9.175, 8.534], [6.642, 4.466, 10.132], [3.643, 4.074, 0.106], [2.675, 5.861, 2.361], [10.278, 2.592, 9.086], [8.054, 2.447, 4.686], [5.736, 5.699, 7.427], [7.251, 10.207, 6.488], [1.719, 8.436, 8.913], [0.477, 5.318, 8.161], [9.03, 5.061, 5.781], [3.1, 2.299, 5.071], [7.294, 7.453, 5.519], [8.567, 6.926, 7.928], [8.033, 5.936, 3.116], [8.816, 6.712, 0.323], [4.481, 9.455, 7.872], [7.609, 1.096, 8.958], [9.952, 9.478, 2.488], [6.022, 1.098, 4.234], [5.151, 9.016, 4.938], [2.466, 8.248, 5.794]], "Y": [[1.693, 1.585, 1.208], [8.521, 1.681, 1.567], [1.528, 0.207, 7.019], [5.487, 3.533, 2.248], [4.621, 7.344, 10.396]]}}, "structure_relaxed_by_dft": {"cubic_cell_side_angstrom": 10.516, "positions_angstrom": {"Al": [[5.241, 5.812, 4.35], [7.368, 3.072, 7.453], [0.717, 4.754, 0.583], [4.456, 1.895, 8.286], [1.695, 5.115, 5.139], [3.186, 0.091, 3.772], [10.412, 4.033, 3.324], [2.907, 6.289, 7.506], [0.143, 1.095, 4.335]], "N": [[5.545, 9.647, 6.501], [8.092, 7.157, 1.868], [8.124, 10.243, 7.996], [4.38, 1.601, 4.206], [5.137, 4.853, 0.25], [2.509, 5.213, 0.753], [0.392, 4.154, 9.389], [9.588, 2.454, 3.966], [8.804, 7.778, 9.436], [1.918, 1.114, 4.75], [8.709, 2.405, 8.532], [8.366, 9.87, 2.102], [6.216, 1.789, 8.202], [1.781, 4.746, 7.145], [7.977, 3.729, 5.843], [3.445, 9.1, 4.768], [8.396, 6.353, 4.77], [3.329, 3.165, 9.159], [6.967, 2.187, 3.293], [2.606, 8.478, 10.315], [7.063, 6.793, 7.129], [5.8, 7.493, 4.684], [7.183, 1.15, 5.544], [2.913, 8.538, 7.481], [7.982, 9.006, 5.462], [9.493, 5.584, 7.405], [4.455, 6.216, 8.314], [0.491, 9.581, 8.697]], "O": [[5.744, 10.046, 3.784], [9.471, 8.151, 7.141], [4.032, 5.383, 3.129], [6.533, 5.244, 3.238], [10.472, 4.71, 5.084], [6.525, 4.451, 8.36], [5.275, 8.892, 9.107], [2.682, 10.148, 2.097], [7.613, 0.661, 10.476], [1.321, 6.775, 8.503], [1.381, 5.474, 3.31], [0.039, 1.641, 10.369], [7.745, 5.655, 10.146], [5.805, 8.524, 1.355], [0.918, 8.654, 5.855], [2.763, 7.489, 2.253], [10.067, 0.115, 5.713], [3.609, 2.782, 1.218], [10.258, 6.165, 0.582], [5.272, 5.057, 5.955], [3.301, 2.428, 6.771], [0.478, 8.773, 1.447], [0.969, 2.189, 7.885], [0.582, 3.401, 1.781], [2.634, 3.752, 4.674], [10.091, 8.669, 3.888], [2.607, 6.608, 5.677], [7.15, 3.281, 0.581], [9.015, 4.78, 2.626], [0.131, 0.465, 2.636], [3.638, 0.332, 8.186]], "Si": [[2.115, 8.713, 1.378], [9.748, 9.007, 5.473], [7.28, 8.669, 1.836], [2.259, 3.282, 7.865], [9.376, 9.178, 8.529], [6.637, 4.461, 10.111], [3.632, 4.059, 0.105], [2.667, 5.846, 2.35], [10.263, 2.581, 9.074], [8.059, 2.449, 4.687], [5.726, 5.687, 7.408], [7.244, 10.201, 6.487], [1.716, 8.428, 8.92], [0.477, 5.318, 8.164], [9.019, 5.066, 5.784], [3.106, 2.305, 5.065], [7.288, 7.45, 5.51], [8.546, 6.92, 7.937], [8.031, 5.927, 3.11], [8.794, 6.718, 0.322], [4.48, 9.438, 7.869], [7.594, 1.095, 8.957], [9.95, 9.466, 2.49], [6.03, 1.105, 4.228], [5.14, 9.01, 4.933], [2.458, 8.24, 5.785]], "Y": [[1.698, 1.579, 1.215], [8.545, 1.696, 1.556], [1.538, 0.207, 7.007], [5.493, 3.527, 2.238], [4.643, 7.327, 10.391]]}}, "run_times": ["melt and quench on the learned potential PET-MAD-S 1.6 (with VASP's single points, to correct its pressure), 6 runs (99 to 104 atoms): 5,403 to 7,793 s each on 4 vCPUs (AMD EPYC).", "r²SCAN+rVV10 relaxation in VASP, 6 runs (99 to 104 atoms): 174 to 366 s each on 16 vCPUs (AMD EPYC, Intel Xeon).", "r²SCAN response to a field in VASP, 4 runs (99 to 104 atoms): 520 to 1,455 s each on 16 vCPUs (AMD EPYC, Intel Xeon).", "r²SCAN+rVV10 force constants in VASP, 4 runs (99 to 104 atoms): 359 to 580 s each on 16 vCPUs (AMD EPYC, Intel Xeon).", "r²SCAN+rVV10 elastic constants in VASP, 6 runs (99 to 104 atoms): 588 to 870 s each on 16 vCPUs (AMD EPYC, Intel Xeon).", "HSE06 levels in VASP, 4 runs (99 to 104 atoms): 107 to 165 s each on 16 vCPUs (AMD EPYC, Intel Xeon).", "r²SCAN optical spectrum in VASP, 4 runs (99 to 104 atoms): 422 to 810 s each on 16 vCPUs (AMD EPYC, Intel Xeon)."]}